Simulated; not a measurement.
{"formula": "In2Te3", "space_group": "R-3m", "property": "surface energy and work function", "of": {"face": "(1 0 -1 1)", "termination": "half a plane of Te, with Te at 0.79 Å and In at 1.46 Å beneath it as cut"}, "method": {"name": "r²SCAN+rVV10 on a slab", "program": "dft"}, "notes": ["The cut leaves half of one plane on each side, and a face that ends in a whole plane can have very different values.", "The cut breaks 11.8 In–Te (2.88 to 3.15 Å) bonds per nm², for the two new faces together.", "The slab is bare and stoichiometric. A learned potential (PET-OMat) chose its cut and starting positions, from which r²SCAN+rVV10 relaxed it, with its middle held.", "The values leave out spin–orbit coupling.", "The remaining notes are on the crystal's structure and ground state.", "A real form can lie above another if it is made at high pressure or temperature. DFT can also misrank two forms, as r²SCAN puts rutile above anatase, and hcp Co above bcc."], "caution": "Some of these results are doubtful; see the notes after them.", "values": {"surface_energy_J_per_m2": null, "work_function_eV": null}, "structure": {"cell": {"a": 4.265, "c": 29.46}, "sites": [["In", "6c", 0, 0, 0.3998], ["Te", "3a", 0, 0, 0], ["Te", "6c", 0, 0, 0.2163]], "relaxed_in": "r²SCAN+rVV10", "starting_structure": "a calculated one from the Materials Project", "slab": {"atoms": 50, "thickness_A": 18.3, "surface_cell": {"a": 8.53, "b": 10.12, "gamma": 102.2}}}, "ground_state": {"method": "r²SCAN+rVV10", "program": "dft", "energy_above_hull_meV_per_atom": 43, "magnetic_order": "none"}, "notes_on_the_results": {"notes": ["More than 3.5 Å below the face, neighbouring atoms move 0.5 Å against each other as the slab relaxes, so it may no longer be a piece of this crystal. So its figures are unreliable, and none is given as a value.", "The remaining notes are on the crystal's structure and ground state.", "Another structure of this formula, one from OQMD in space group Cc, lies 43 meV per atom below the crystal."], "on_the_method": {"known_error": "None applies, since it gives no value."}}, "run_times": {"this_property": ["The learned potential PET-OMat, first guess at the structure, which DFT may not use (5 atoms): 9 s on 4 vCPUs (AMD EPYC).", "The learned potential PET-OMat, screening and relaxations of candidate slabs, 4 runs (at most 112 atoms): from 66 s (1 face) to 2.9 min (14 faces) on 16 vCPUs, summing to 7.7 min.", "r²SCAN+rVV10 relaxation in a fixed cell, 6 runs (cell with vacuum): from 5.2 min (25 atoms, 36 k-points, 8 steps) to 89 min (60 atoms, 12 k-points, 12 steps) on 16 vCPUs, summing to 2.6 h.", "r²SCAN+rVV10 single point, 10 runs: from 18 s (5 atoms, 1,404 k-points) to 47 min (60 atoms, 20 k-points, cell with vacuum) on 16 vCPUs, summing to 69 min.", "r²SCAN+rVV10 single point (5 atoms, 1,300 k-points): 59 s on 4 vCPUs (AMD EPYC).", "Together these used 63 vCPU-hours.", "These runs were for 6 cuts of its faces together."]}}